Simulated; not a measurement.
{"film": "Ru", "face": "Ru(0001)", "precursor": "Ru(CO)5", "co_reactants": ["N2H4"], "about": "A calculated cycle of thermal atomic layer deposition (ALD), in growth on one face of the film itself, so it says nothing of nucleation on another material. Its values are calculated, and use a measurement only where they say so. The precursor and the process may never have been tried, and volatility wasn't calculated. * marks an adsorbed species, (g) a gas and (s) a solid. Formulas show which atoms are joined, and no multiple bonds.", "caveat": "In rev-vdW-DF2's tests of this slab with Cl, CO and an adatom, a finer k-mesh than the energies' moved an energy of adsorption by up to 0.01 eV (0.5%), a wider cell (where the site was the same) by 0.01 eV (0.6%), and more held layers by 0.07 eV (3.3%), where the percentages are of those energies' mean size.", "series": ["Thermal ALD on Ru(0001) with N2H4, in which the metal's precursor changes", "Thermal ALD on Ru(0001) from Ru(CO)5, in which the co-reactant changes", "Thermal ALD from Ru(CO)5 and N2H4, in which the film or its face changes"], "conditions": "Ru(CO)5 at 10 Pa for 2 s, then N2H4 at 100 Pa for 10 s, each followed by 5 s in vacuum.", "method": {"slab": "The slab was cut from the crystal at rev-vdW-DF2's lattice (a = 2.711, c = 4.276 Å), and is 6.4 Å thick, with its lowest 50% of atoms held.", "dft": "Plane-wave PAW DFT in our DFT code. Each adsorbed fragment and each step was calculated alone on a slab about 11 to 14 Å wide. Learned potentials proposed poses and paths, and rev-vdW-DF2 gave the structures and the adsorbates' harmonic vibrations. r²SCAN+rVV10, optB88-vdW and RPBE are single points on those. optB88-vdW is close kin to rev-vdW-DF2, so their agreement shows little. RPBE has no dispersion, and can leave a molecule unbound on those structures, which acts as a false barrier to its landing, so its kinetics means little for bulky precursors.", "network": "The steps were listed by rule: the loss of each ligand, the scissions of small fragments, chosen transfers of H and of ligands, and the ways to volatile products. A step outside that list may be faster. A metal complex or silane that any of our cycles doses is taken only in the pose in which it lands, even where a step makes it on the face. Some have a form that is lower by 0.2 to about 2 eV, so such a step can be far too slow. No step here joins C* to C2*, which can matter. ", "rates": "Harmonic transition-state theory, on the adsorbates' own modes less a saddle's lowest, with those under 50 cm⁻¹ raised to that, and ideal gases with their full entropy. There's no tunnelling, and equivalent paths count once. Diffusion and a molecule's landing in its adsorbed state are assumed to have no barrier. An atom joins or leaves a solid, with no barrier, as a bare adatom. On a flat face a lone one usually lies well above the solid, so the last ligand may leave more easily at a real step or island. A metal atom can also do so with one of the face's O, as at a kink, and in a further run with one halogen. Either can give etching, which may or may not be real. Where DFT's layers of a compound film's own elements, or of Al or Zn, gather into islands, atoms also pass straight between those and the solids, which can speed etching as well as growth, though a step's values are a lone adatom's. Other atoms first have to leave theirs.", "simulation": "Our own mean-field rate equations, with 15 sites a nm² and nothing fitted to measurements, ran from the clean face for up to 100 cycles. Residues can go on building up for thousands, so even a growth that isn't marked as still changing may later fall, or stop. By-products never return, one with a metal, Si or B but no C or H leaves no faster than its vapour pressure in that functional allows (where it isn't also a reactant, and the calculated solids and 100 Pa of O2 can make it up; RPBE's is often many powers of ten above the others', and can give false etching), and the face keeps its structure. In a cycle, residues stay on top and block the face, and a solid that their chemical potentials favour is only noted. The precursor was also run by itself, on the steps that all its cycles on this face share, and once more with its metal's carbides, nitrides, oxides and phosphides free to grow and one atomic layer of the film within reach. Any carbon of its own can also become graphite, with no barrier, in a third such run, and in no other. In those three its own O, and its N except on a nitride, are crowded as its other fragments are. No other solid has a surface of its own, so the model can miss the growth of an oxide that ends a real window. The cycles ended sooner only where they repeated exactly, or were very slow to integrate. Any others are marked as still changing if their deposit varied by over 5% plus 0.005 atoms a nm² in the last 30, unless they swing. A swing's mean can depend on the time steps. Bare foreign adatoms that are under 1e-20 a site name no solid, unless the face also holds islands of them, or bare carbon chains.", "crowding": "A fragment's binding weakens as in DFT's layers of it, or of one with the same two or more atoms other than H, and steeply beyond the densest, which a small cell can make too sharp for a large ligand. Any other, and NH3, is raised by the layer's spreading pressure times its van der Waals footprint, and if it's volatile by at most its binding. Any attraction in DFT's layers is left out, unless single atoms gather into islands. A gas with a calculated vapour pressure counts as volatile above 1e-4 Pa, a sharp switch that can itself start or stop the growth. Only this cycle's own layers lend their curves, so another cycle on this face may crowd the same fragment differently. A molecule that may lie on top of the layer takes almost no room, so one that evaporates slowly can pile up past a layer. A metal complex's saddle is raised as its reactants are, and any other by the mean of its two sides. There are no hydrogen bonds between unlike species, so NH3 and H2O are hindered too much. In 5678 of our rev-vdW-DF2 calculations of a fragment or a saddle in a layer of another, made after this rule was chosen, the mean rise was 0.52 eV, and 0.80 eV by this rule, whose mean error was 0.50 eV (77% of the rises' mean size). 40% of those layers were of O, CO, Cl or F, and 75% on pure metals. A full layer can jam, since a step's products need their whole size in it, which can give a false lack of growth. Growth can be very sensitive to those sizes: making one residue 7% smaller cut one cycle's a hundredfold, and giving fragments that differ only in H their own sizes, in place of one, moved some onsets by over 200 K, in several functionals alike. The model also assumes that H crowds only H, that bare metal atoms crowd only each other, that a co-reactant's own O, N, halogen, Si, B, Al or Zn species crowd only each other (but for O beside a halide or oxide precursor), and that all the rest crowd each other. In DFT's layers those groups do crowd each other. The assumption stands in for a real layer's defects and for reactions on top of it, so the groups' amounts can add up to more than a real face holds. One further run has a single group."}, "checks_against_measurements": ["This model missed our pass mark against published processes (70% of each outcome right, and temperatures within 50 K, better than guessing their median and 75% in order). So did an earlier version, whose cases guided its changes. It ran at its own doses, on flat faces, and is fitted to no case, but wasn't built blind to any. Growth counted, self-limited or not, at any temperature that the paper tried, unless one foreign solid stayed favoured. The figures are rev-vdW-DF2's. Its new cases are too few for a pass. Of 6 processes that grew the metal, it grew it in 3, but all of those are just old cases with one more dose. In 6 that grew an oxide or a nitride, it grew no metal, but nothing else either. For 7 precursors, its temperatures of decomposition were a mean 219 K from the published ones (42% of the absolute temperature; +162 K with its sign), or 120 K (23%; +40 K) if their carbon can become graphite, against 85 K for guessing their median. Many of the published ones are only upper bounds, and one is disputed. On the old cases, which are no test of the changes, it grew the metal in 19 of the 24 that did (RPBE in 4, and rev-vdW-DF2 in 2 if every adsorbate crowds every other), and wrongly in 3 of the 11 that didn't. It was off by 78 K (16%; +58 K) in 18 lowest reported temperatures of growth, against 47 K for guessing, and by 267 K (50%; +255 K) in 8 of decomposition, or 126 K (24%; +37 K) with graphite, against 86 K. Temperatures outside 50 to 650 °C count as those ends, and without graphite 9 of the 15 precursors didn't decompose below 650 °C. Most of the processes that grew the metal burn the ligands of Ru, Rh or Ir, and none confirms the model's growth from a chloride, or of a silicide or an aluminide.", "Against the tabulated enthalpies of 26 whole reactions of 12 precursors (halides, carbonyls and RuO₄), for each molecule of precursor, the mean absolute error was 1.57 eV (47% of the mean size) in rev-vdW-DF2, 1.59 (47%) in r²SCAN+rVV10, 1.94 (57%) in optB88-vdW and 1.76 (52%) in RPBE. Every one was too far uphill in every method, so the methods' spread doesn't show this error. VASP repeated three of them in all but RPBE, and was a further 0.05 to 0.36 eV uphill (2% to 13% of the error). In rev-vdW-DF2, 93 differences between them of over 0.3 eV (5.1 on average) were 15% off, and 95% had the right sign. So rev-vdW-DF2 missed our pass mark (0.5 eV and 15%). For 3 that burn two precursors' ligands, the mean absolute error was 5.53 eV (8.9% of the mean size) in rev-vdW-DF2, 4.46 (7.1%) in r²SCAN+rVV10, 5.67 (9.1%) in optB88-vdW and 4.88 (7.8%) in RPBE. So rev-vdW-DF2 missed our pass mark (the same).", "Against 15 barriers of small molecules on Ru, Rh, Ir and NiAl, derived from measurements (three are those of functionals that match molecular beams, one of them RPBE), the mean absolute error was 0.41 eV (46% of the mean size) in rev-vdW-DF2, 0.50 (55%) in r²SCAN+rVV10, 0.35 (39%) in optB88-vdW and 0.16 (18%) in RPBE. On average rev-vdW-DF2 put the 7 from the gas 0.56 eV (77%) too low, the 5 splittings on the surface 0.29 eV (31%) too low and the 3 recombinations 0.28 eV (22%) too high. In rev-vdW-DF2, 29 differences between them of over 0.2 eV (0.87 on average) were 58% off, and 86% had the right sign. So rev-vdW-DF2 missed our pass mark (0.2 eV and 25%, with differences under 50% off and 85% right in sign). RPBE met it. Trends between faces are barely tested. No measured case had a halogen, a precursor or a large ligand, or was on Mo or a silicide.", "Against 9 binding energies of H, O and small molecules on Ru, Rh and Ir, derived from measurements, the mean absolute error was 0.33 eV (29% of the mean size) in rev-vdW-DF2, 0.49 (43%) in r²SCAN+rVV10, 0.33 (29%) in optB88-vdW and 0.29 (25%) in RPBE. In rev-vdW-DF2, all of them were too strong. RPBE's error is mostly that of NH₃ and two alkanes, which it binds too weakly or not at all. In rev-vdW-DF2, 7 differences between them of over 0.2 eV (0.61 on average) were 25% off, and 100% had the right sign. So rev-vdW-DF2 missed our pass mark (0.2 eV and 25%, with differences under 50% off and 85% right in sign). Trends between faces are barely tested. No measured case had a halogen, a precursor or a large ligand, or was on Mo or a compound."], "this_network": {"fragments": 51, "steps": {"with a saddle": 80, "with no saddle on their lowest proposed path": 2, "with an estimated top": 1}, "layers": 16}, "how_steps_are_given": "Each functional's list is the reaction energy and the barrier (electronic, in eV), and log10 of the rate constant per second at 200, 300 and 400 °C. All are for the bare face, and count from reactants that lie apart, so crowding changes them. A rate is the constant times each reactant's coverage, and a landing's is for one site at its dose's pressure. The bonds and the prefactor are rev-vdW-DF2's, and the prefactor goes with the electronic barrier at 300 °C. The lists of fastest steps rank only scissions, chosen transfers and desorption, and not additions or most other reverse steps, which may be faster.", "cycle": {"simulation": "rev-vdW-DF2's at 75 °C", "outcome": "unlimited growth", "its last cycle's balance for each Ru atom, to two figures, without traces but with side reactions, which an endless supply of gas can make huge": "Ru(CO)5(g) → Ru(s) + 5 CO(g)", "route": "One closed route along that cycle's net flows, for one unit of Ru. Others run beside it, so its net reaction needn't be the balance. On balance this route takes up no N2H4.", "net": {"reaction": "Ru(CO)5(g) → Ru(s) + 5 CO(g)", "electronic energy, and free energy at 200, 300 and 400 °C with each gas at 1 bar, in eV": {"rev-vdW-DF2": [3.42, 0.5, -0.06, -0.6], "r²SCAN+rVV10": [3.63, 0.71, 0.15, -0.39], "optB88-vdW": [3.33, 0.4, -0.15, -0.7], "RPBE": [3.18, 0.25, -0.3, -0.85]}, "agreement": "The functionals disagree on the sign at 300 °C, where they differ by up to 0.45 eV, or 273% of its mean size.", "by_other_methods": {"about": "Enthalpy at 298 K, partly from measurement. The gases and the solid's free atoms are in each method, in Gaussians, with rev-vdW-DF2's vibrations. The atoms condense by their elements' measured enthalpies of sublimation (CRC Handbook, 2000), and a compound forms from its elements in rev-vdW-DF2. It has no spin–orbit coupling, whose lowering of a heavy atom would put deposition further downhill. No rate or simulation uses it. Against the tabulated enthalpies of 12 reductions of gaseous halides and oxides by H₂, the mean absolute error was 0.46 eV (20% of the mean size) in ωB97M-V, 0.55 (23%) in ωB97M(2) and 0.35 (15%) in CCSD(T). So ωB97M-V missed our pass mark (0.5 eV and 15%). On the 26 reactions by which the slabs' methods were checked, the mean absolute error was 0.72 eV (21% of the mean size) in ωB97M-V, 0.85 (25%) in ωB97M(2) and 0.32 (9.4%) in CCSD(T). On the 3 that burn ligands, the mean absolute error was 1.68 eV (2.7% of the mean size) in ωB97M-V, 1.68 (2.7%) in ωB97M(2) and 0.32 (2.1%) in CCSD(T) (on the 1 that gave a value). No scored case had Rh or Ir.", "enthalpy_at_25_°C_eV": {"CCSD(T)": 1.84, "ωB97M-V": 1.41, "ωB97M(2)": 2.31}}}, "doses": [{"dose": "Ru(CO)5", "sum": "Ru(CO)5(g) → Ru(s) + 5 CO(g)", "steps": [{"step": "Ru(CO)5(g) → Ru(CO)5*", "rev-vdW-DF2": [-4.55, 0.0, 3.7, 3.7, 3.6], "r²SCAN+rVV10": [-5.32, 0.0, 3.7, 3.7, 3.6], "optB88-vdW": [-4.32, 0.0, 3.7, 3.7, 3.6], "RPBE": [-2.15, 0.0, 3.7, 3.7, 3.6]}, {"step": "Ru(CO)5* → Ru(CO)4* + CO*, with no saddle by assumption", "note": "Many starts of Ru(CO)5* fell apart as they relaxed on the learned potential PET-MAD, so the simulation lets it split and rejoin with no saddle, beside any path that has one. DFT didn't test that.", "reaction_energy_eV": {"rev-vdW-DF2": -0.22, "r²SCAN+rVV10": -0.18, "optB88-vdW": -0.19, "RPBE": -0.45}}, {"step": "Ru(CO)4* → Ru(CO)3* + CO*", "rev-vdW-DF2": [-0.49, 0.24, 11.0, 11.5, 11.9], "r²SCAN+rVV10": [-0.46, 0.36, 9.8, 10.5, 11.0], "optB88-vdW": [-0.59, 0.1, 12.5, 12.8, 12.9], "RPBE": [-0.72, 0.0, 13.0, 13.1, 13.1], "bonds_at_the_saddle": "Ru–O 2.75 Å", "log10_prefactor": 13.6}, {"step": "Ru(CO)3* → Ru(CO)2* + CO*", "note": "Its top isn't a converged saddle, but is held where a learned potential's was.", "rev-vdW-DF2": [-0.11, 0.21, 11.0, 11.3, 11.6], "r²SCAN+rVV10": [-0.18, 0.24, 10.7, 11.1, 11.4], "optB88-vdW": [-0.08, 0.23, 10.8, 11.2, 11.5], "RPBE": [-0.05, 0.26, 10.4, 10.9, 11.2], "log10_prefactor": 13.2}, {"step": "Ru(CO)2* → Ru(CO)* + CO*", "rev-vdW-DF2": [0.18, 0.41, 9.1, 9.9, 10.5], "r²SCAN+rVV10": [0.25, 0.51, 8.0, 9.0, 9.7], "optB88-vdW": [0.07, 0.33, 10.0, 10.6, 11.1], "RPBE": [-0.23, 0.13, 12.1, 12.4, 12.6], "bonds_at_the_saddle": "Ru–O 3.27 Å", "log10_prefactor": 13.5}, {"step": "Ru(CO)* → Ru* + CO*", "rev-vdW-DF2": [-0.19, 0.27, 10.0, 10.5, 10.9], "r²SCAN+rVV10": [-0.21, 0.27, 9.9, 10.5, 10.8], "optB88-vdW": [-0.22, 0.26, 10.1, 10.5, 10.9], "RPBE": [-0.22, 0.31, 9.6, 10.2, 10.6], "bonds_at_the_saddle": "Ru–C 2.84 Å", "log10_prefactor": 12.9}, {"step": "CO* → CO(g)", "times": "5", "rev-vdW-DF2": [2.03, 2.03, -5.3, -1.7, 0.8], "r²SCAN+rVV10": [2.22, 2.22, -7.3, -3.4, -0.6], "optB88-vdW": [1.99, 1.99, -4.8, -1.3, 1.1], "RPBE": [1.65, 1.65, -1.2, 1.7, 3.7], "log10_prefactor": 16.2}, {"step": "Ru* → Ru(s)", "reaction_energy_eV": {"rev-vdW-DF2": -1.34, "r²SCAN+rVV10": -1.37, "optB88-vdW": -1.26, "RPBE": -1.24}}]}]}, "competing_reactions": {"fastest_steps_of_each_reactant_and_ligand": {"Ru(CO)5*": [{"step": "Ru(CO)5* → Ru(CO)4* + CO*", "rev-vdW-DF2": [-0.22, 0.04, 12.5, 12.6, 12.6], "r²SCAN+rVV10": [-0.18, 0.08, 12.0, 12.2, 12.3], "optB88-vdW": [-0.19, 0.01, 12.8, 12.8, 12.8], "RPBE": [-0.45, 0.0, 13.0, 13.1, 13.1], "bonds_at_the_saddle": "Ru–O 2.89 Å", "log10_prefactor": 12.9}, {"step": "Ru(CO)5* → Ru(CO)5(g)", "rev-vdW-DF2": [4.55, 4.55, -28.8, -20.4, -14.5], "r²SCAN+rVV10": [5.32, 5.32, -37.0, -27.1, -20.2], "optB88-vdW": [4.32, 4.32, -26.4, -18.4, -12.8], "RPBE": [2.15, 2.15, -3.3, 0.7, 3.5], "log10_prefactor": 19.6}], "N2H4*": [{"step": "N2H4* → 2 NH2*", "rev-vdW-DF2": [-1.65, 0.31, 10.5, 11.0, 11.3], "r²SCAN+rVV10": [-1.76, 0.4, 9.5, 10.2, 10.6], "optB88-vdW": [-1.67, 0.26, 11.0, 11.4, 11.7], "RPBE": [-1.59, 0.29, 10.7, 11.1, 11.4], "bonds_at_the_saddle": "N–N 1.89 Å", "log10_prefactor": 13.7}, {"step": "N2H4* → NH2NH* + H*", "rev-vdW-DF2": [-0.74, 0.86, 6.3, 7.6, 8.4], "r²SCAN+rVV10": [-0.81, 0.93, 5.6, 7.0, 7.9], "optB88-vdW": [-0.68, 0.9, 5.9, 7.2, 8.2], "RPBE": [-0.61, 0.92, 5.7, 7.1, 8.0], "bonds_at_the_saddle": "N–H 1.53 Å", "log10_prefactor": 15.1}, {"step": "N2H4* → N2H4(g)", "rev-vdW-DF2": [1.74, 1.74, -0.6, 2.4, 4.5], "r²SCAN+rVV10": [1.91, 1.91, -2.5, 0.9, 3.2], "optB88-vdW": [1.68, 1.68, 0.0, 2.9, 5.0], "RPBE": [0.78, 0.78, 9.5, 10.8, 11.7], "log10_prefactor": 17.7}], "CO*": [{"step": "CO* → CO(g)", "values": "as above"}, {"step": "CO* → C* + O*", "rev-vdW-DF2": [-0.25, 2.03, -8.7, -5.1, -2.5], "r²SCAN+rVV10": [-0.44, 2.07, -9.1, -5.4, -2.8], "optB88-vdW": [-0.18, 2.13, -9.8, -5.9, -3.2], "RPBE": [0.21, 2.42, -12.9, -8.5, -5.4], "bonds_at_the_saddle": "C–O 1.77 Å", "log10_prefactor": 12.8}]}, "the_precursor_alone": {"about": "One dose and purge of the precursor on the clean face at 400 °C, in rev-vdW-DF2's simulation.", "gases_given_off_less_taken_up_per_nm2": {"CO(g)": 650000, "Ru(CO)5(g)": -130000}, "left_on_each_nm2": {}, "one_of_its_routes": "Ru(CO)5(g) → Ru(s) + 5 CO(g)", "steps": [{"step": "Ru(CO)5(g) → Ru(CO)5*", "values": "as above"}, {"step": "Ru(CO)5* → Ru(CO)4* + CO*, with no saddle by assumption", "values": "as above"}, {"step": "Ru(CO)4* → Ru(CO)3* + CO*", "values": "as above"}, {"step": "Ru(CO)3* → Ru(CO)2* + CO*", "values": "as above"}, {"step": "Ru(CO)2* → Ru(CO)* + CO*", "values": "as above"}, {"step": "Ru(CO)* → Ru* + CO*", "values": "as above"}, {"step": "CO* → CO(g)", "times": "5", "values": "as above"}, {"step": "Ru* → Ru(s)", "values": "as above"}]}, "by_thermodynamics": {"about": "Each reactant's most favourable overall reaction by itself or with the film, whatever its rate, among the calculated solids and this network's gases, by rev-vdW-DF2's free energy at 300 °C.", "Ru(CO)5": {"reaction": "Ru(CO)5(g) → Ru(s) + 5/2 C(s) + 5/2 CO2(g)", "electronic energy, and free energy at 200, 300 and 400 °C with each gas at 1 bar, in eV": {"rev-vdW-DF2": [-2.92, -3.33, -3.42, -3.5], "r²SCAN+rVV10": [-3.01, -3.42, -3.51, -3.6], "optB88-vdW": [-2.74, -3.15, -3.24, -3.33], "RPBE": [-2.17, -2.57, -2.67, -2.75]}, "agreement": "The functionals agree on the sign at 300 °C, where they differ by up to 0.84 eV, or 26% of its mean size."}, "N2H4": {"reaction": "N2H4(g) → 2 H2(g) + N2(g)", "electronic energy, and free energy at 200, 300 and 400 °C with each gas at 1 bar, in eV": {"rev-vdW-DF2": [-0.21, -1.88, -2.13, -2.38], "r²SCAN+rVV10": [-0.06, -1.73, -1.98, -2.23], "optB88-vdW": [-0.34, -2.0, -2.25, -2.51], "RPBE": [-0.4, -2.07, -2.32, -2.57]}, "agreement": "The functionals agree on the sign at 300 °C, where they differ by up to 0.34 eV, or 16% of its mean size."}}, "decomposition_in_the_gas": {"method": "Single points in Gaussian bases in our DFT code, on PBE0-D3(BJ) structures, for the single steps that a search with the learned potential OrbMol-v2 found likeliest. Saddles have transition-state theory's rates, and bonds that break without one a ceiling, from rejoining at every collision. The rates are for 10 Pa of the vapour in 100 Pa of N2, and are forward ones alone, so less is lost where the products rejoin. Surfaces, chains and routes of several steps aren't counted, and can be far faster. Against 5 measured rates of silanes' and aluminium alkyls' eliminations at high pressure, the rates were off by a mean factor of 18.1 in ωB97M-V, 19.8 in PBE0-D3(BJ) and 86.0 in r²SCAN-D4. As free-energy barriers, in ωB97M-V, 8 differences between them of over 0.2 eV (0.68 on average) were 29% off, and 100% had the right sign. So ωB97M-V missed our pass mark (tenfold, with differences under 50% off and 85% right in sign). No transition metal's rate was checked, nor the slowing at low pressure. These rates aren't in the simulation.", "Ru(CO)5": {"fastest_at_400_°C": "Ru(CO)5 → Ru(CO)4 + CO", "log10 of a ceiling on the calculated channels' forward rate per second at 200, 300 and 400 °C": {"ωB97M-V": [3.6, 5.0, 5.8], "PBE0-D3(BJ)": [2.6, 4.4, 5.4], "r²SCAN-D4": [2.2, 4.2, 5.2], "ωB97M(2)": [2.8, 4.5, 5.4], "CCSD(T)": [3.7, 5.1, 5.8]}}, "N2H4": {"fastest_at_400_°C": "N2H4 → 2 NH2", "doubts": ["The total lacks N2H4 → NHNH + H2, which has no rate but may be faster."], "log10 of a ceiling on the calculated channels' forward rate per second at 200, 300 and 400 °C": {"ωB97M-V": [-16.7, -11.6, -8.0], "PBE0-D3(BJ)": [-16.1, -11.1, -7.6], "r²SCAN-D4": [-13.5, -9.0, -5.9], "ωB97M(2)": [-16.8, -11.7, -8.1], "CCSD(T)": [-15.6, -10.7, -7.3]}}}}, "simulated_growth": {"about": "Simulated every 25 °C. Growth is the metal's atoms a nm² in the last cycle, and counts from 0.15. It's unlimited, as in chemical vapour deposition, if it's over 30 or if a dose of the precursor by itself still deposits over a quarter as much after 200 to 1,900 s of it, on the shared steps, which lack any traps or routes that this cycle's add. That deposit may then still be changing, by tenfold or more. What one reactant deposits otherwise is named at about that share, and etching is a net loss of the metal. Such rates assume an endless supply of gas. Self-limited growth needn't be saturated, since the cycle may clear the residues that stop a reactant by itself. A window is where growth is self-limited, the metal's share of the deposit is within 9 at.% of the film's, the precursor doesn't go on depositing with its residues, and no foreign solid is named. One is named only if it's favoured at the end of every dose (in unlimited growth, of the precursor's), among the elements and the incomplete set of compounds, nearly all binary, that were calculated. The face also has to hold over one atom a nm² of each of its foreign elements, even if only in whole ligands, so a solid may be favoured within a window too. Of several, the one that gains most for each of its atoms is named, though another may be more stable. All four functionals put every checked deposition from a halide, a carbonyl or RuO4 too far uphill, by about half of its enthalpy's mean size, so a lack of growth, or etching, may be false even where they agree.", "doubt": "The precursor's carbon has no sink in the model's main runs, so any that stays shuts the face, and limits the growth by assumption. A lack of deposition by the precursor alone, or a window's upper end, is therefore no sign that it's stable. In the other limit, if its carbon can also become graphite with no barrier, which may be too easy, the precursor alone first goes on depositing at 75 °C in rev-vdW-DF2. Only bare C atoms and chains become graphite, so any other fragments can jam the face, and delay that by over 100 K.", "rev-vdW-DF2": {"outcomes": {"50 °C": "no growth of Ru", "75 to 350 °C": "unlimited growth", "375 to 650 °C": "unlimited growth, with solid C favoured"}, "°C": [100, 150, 200, 250, 300, 350, 400], "Ru in a cycle": [3.2, 57, 1500, 20000, 130000, 140000, 130000], "Ru from the precursor alone, with no sink for its carbon": [3.2, 57, 1500, 20000, 130000, 140000, 130000], "Ru from the precursor alone, if its residues can form solids, and its carbon graphite, with no barrier": [3.2, 57, 1500, 20000, 130000, 140000, 130000], "C left in broken ligands by its first dose": [0, 0, 0, 0, 0, 0, 0], "at_50_°C_where_the_cycles_give_no_growth": {"left_on_each_nm2": {"NH*": 11, "H*": 4.0, "Ru(CO)5*": 2.6, "CO*": 1.4}, "most_limiting_step": "CO* → CO(g), in the dose and purge of Ru(CO)5. Its barrier on the bare face is 2.03 eV. Made ten times faster both ways, it raises the growth a few cycles later from 0.097 to 0.29, the most of 4 tried that pile up no residue. Over the last 20 of 200 more cycles the mean growth is 0.29 with that haste, and 0.097 without."}}, "r²SCAN+rVV10": {"outcomes": {"50 to 75 °C": "no growth of Ru", "100 to 300 °C": "unlimited growth", "325 to 650 °C": "unlimited growth, with solid C favoured"}, "°C": [100, 150, 200, 250, 300, 350, 400], "Ru in a cycle": [0.16, 5.2, 100, 2000, 22000, 130000, 130000], "Ru from the precursor alone, with no sink for its carbon": [0.066, 5.2, 100, 2000, 22000, 130000, 130000], "Ru from the precursor alone, if its residues can form solids, and its carbon graphite, with no barrier": [0.066, 5.2, 100, 2000, 22000, 130000, 130000], "C left in broken ligands by its first dose": [0, 0, 0, 0, 0, 0, 0.009], "at_75_°C_where_the_cycles_give_no_growth": {"left_on_each_nm2": {"NH*": 11, "H*": 9.2, "Ru(CO)5*": 3.2, "CO*": 0.065}, "most_limiting_step": "CO* → CO(g), in the dose and purge of Ru(CO)5. Its barrier on the bare face is 2.22 eV. Made ten times faster both ways, it raises the growth a few cycles later from 0.017 to 0.047, the most of 12 tried that pile up no residue. Over the last 20 of 200 more cycles the mean growth is 0.047 with that haste, and 0.017 without."}}, "optB88-vdW": {"outcomes": {"50 to 500 °C": "unlimited growth", "525 to 650 °C": "unlimited growth, with solid C favoured"}, "°C": [100, 150, 200, 250, 300, 350, 400], "Ru in a cycle": [5.5, 210, 4700, 50000, 140000, 140000, 130000], "Ru from the precursor alone, with no sink for its carbon": [5.5, 210, 4700, 50000, 140000, 140000, 130000], "Ru from the precursor alone, if its residues can form solids, and its carbon graphite, with no barrier": [5.5, 210, 4700, 50000, 140000, 140000, 130000], "C left in broken ligands by its first dose": [0, 0, 0, 0, 0, 0, 0]}, "RPBE": {"outcomes": {"50 to 650 °C": "unlimited growth"}, "°C": [100, 150, 200, 250, 300, 350, 400], "Ru in a cycle": [770, 15000, 130000, 150000, 140000, 140000, 130000], "Ru from the precursor alone, with no sink for its carbon": [770, 15000, 130000, 150000, 140000, 140000, 130000], "Ru from the precursor alone, if its residues can form solids, and its carbon graphite, with no barrier": [770, 15000, 130000, 150000, 140000, 140000, 130000], "C left in broken ligands by its first dose": [0, 0, 0, 0, 0, 0, 0]}, "rev-vdW-DF2, if every adsorbate crowds every other": {"50 to 100 °C": "no growth of Ru", "125 °C": "unlimited growth", "150 to 175 °C": "no growth of Ru", "200 to 650 °C": "unlimited growth"}}, "one_simulated_cycle": {"about": "Cycle 100 of rev-vdW-DF2's simulation at 75 °C, on each nm². Only the largest amounts are given.", "doses": [{"dose": "Ru(CO)5", "gases_given_off_less_taken_up": {"CO(g)": 4.7, "Ru(CO)5(g)": -1.1}, "left_after_its_purge": {"NH*": 10, "CO*": 3.0, "Ru(CO)5*": 2.1, "H*": 2.1, "N*": 0.59, "Ru(CO)4*": 0.13}}, {"dose": "N2H4", "gases_given_off_less_taken_up": {"CO(g)": 0.62, "Ru(CO)5(g)": 0.038, "H2(g)": 0.0086}, "left_after_its_purge": {"NH*": 10, "CO*": 5.0, "H*": 2.1, "Ru(CO)5*": 1.5, "N*": 0.59, "Ru(CO)4*": 0.14}}]}, "simulated_window_up_to_400_°C": {"rev-vdW-DF2": "none", "r²SCAN+rVV10": "none", "optB88-vdW": "none", "RPBE": "none", "agreement": "No functional has one.", "rev-vdW-DF2, if every adsorbate crowds every other": "none"}}